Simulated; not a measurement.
{"fragment": "Co(cyclo[C(CHCH3)CHCHCHCH])", "formula": "CoC7H8", "face": "CoSi₂(110)", "about": "Part of a network of reactions for the thermal atomic layer deposition of CoSi2 on itself. The slab was cut from the crystal at rev-vdW-DF2's lattice (a = 5.349 Å), and is 7.6 Å thick, with its lowest 60% of atoms held and Co and Si outermost. In rev-vdW-DF2 its surface energy is 16% above that of the lowest face that was tried, (111), at chemical potentials midway between those of the film's equilibria with its two neighbouring solids. In rev-vdW-DF2's tests of this slab with Cl, CO and an adatom, a finer k-mesh than the energies' moved an energy of adsorption by up to 0.03 eV (1.8%), a wider cell (where the site was the same) by 0.02 eV (1.3%), and more held layers by 0.03 eV (1.8%), where the percentages are of those energies' mean size.", "method": "Plane-wave PAW DFT. rev-vdW-DF2 made the structures and vibrations, from starts that learned potentials proposed, and r²SCAN+rVV10, optB88-vdW and RPBE are single points on those structures. optB88-vdW is close kin to rev-vdW-DF2, so their agreement shows little, and RPBE has no dispersion, so it binds large fragments too weakly. A star marks what is adsorbed. Each fragment is alone in its cell on a clean face, where a film that grows is crowded and rough. Energies are electronic, with no zero-point energy unless they say so. The slab is Co30Si60, with its lowest 54 atoms held, in a cell of 1.21 nm² by 25 Å, with a dipole correction. Its k-mesh is 2×2 shifted for structures and 3×3 shifted for energies, which are extrapolated from a Gaussian smearing of 0.2 eV. Each energy had a search for lower electronic states. rev-vdW-DF2's also tested for a magnet, and the other methods have spin only where it found one. Free molecules and solids were relaxed in rev-vdW-DF2 too, in cells and meshes of their own, and each method has one cutoff for them and the slab. Atoms count as bonded within 1.22 times the sum of their covalent radii plus 0.1 Å, and hollows of different stacking aren't told apart. Wavenumbers are with the slab held still, so by the reduced mass the stretch of a bond to one of its atoms is too low, by up to about half where that atom is much the lighter.", "search": "The learned potential PET-MAD relaxed 112 starts, which were made by docking it at random sites. It then tried 96 changes to the lowest. Another learned potential relaxed 144 more starts. DFT relaxed 5 of the proposed structures.", "known_errors": ["Against 9 binding energies of H, O and small molecules on Ru, Rh and Ir, derived from measurements, the mean absolute error was 0.33 eV (29% of the mean size) in rev-vdW-DF2, 0.49 (43%) in r²SCAN+rVV10, 0.33 (29%) in optB88-vdW and 0.29 (25%) in RPBE. In rev-vdW-DF2, all of them were too strong. RPBE's error is mostly that of NH₃ and two alkanes, which it binds too weakly or not at all. In rev-vdW-DF2, 7 differences between them of over 0.2 eV (0.61 on average) were 25% off, and 100% had the right sign. So rev-vdW-DF2 missed our pass mark (0.2 eV and 25%, with differences under 50% off and 85% right in sign). Trends between faces are barely tested. No measured case had a halogen, a precursor or a large ligand, or was on Mo or a compound.", "In all 26 whole reactions that were checked against tabulated enthalpies (of metal halides, carbonyls and RuO₄), all four methods put the way from the gaseous precursor to the film too far uphill, by a mean 1.6 to 1.9 eV a molecule (47% to 57% of the mean size). Their spread doesn't show this error, and how it's shared among the steps is unknown.", "A random 75 early fragments were searched again, about three times as hard and from another seed. In rev-vdW-DF2 that found a state over 0.1 eV lower (3% of a mean formation energy) in 6 of them, by at most 0.8 eV. The larger ones among them had had about 50 to 65 starts on PET-MAD, where later ones have 112."], "first_starts_that_became_something_else_on_PET-MAD": {"Co(CH3CHCCHCHCHCH)*": 2, "Co([CH3][CH]1[C]2[CH][CH][CH]1[CH]2)*": 1, "Co(cyclo[C(CHCH3)CCHCHCH])* + H*": 1, "Co([CH3][CH]1[CH][C]2[CH][CH][CH]21)*": 1}, "formation_energy_eV": {"reaction": "Co(solid) + 7 CH4(g) → Co(cyclo[C(CHCH3)CHCHCHCH])* + 10 H2(g)", "rev-vdW-DF2": 5.35, "r²SCAN+rVV10": 6.26, "optB88-vdW": 5.43, "RPBE": 7.66, "range": "2.31 eV, 37% of their mean size (0.91 eV without RPBE)", "signs": "agree"}, "in_rev-vdW-DF2": {"bonded": "Co to 3 Co and 4 Si; C to 1 Co (×2); C to 1 Si (×2)", "bonds_to_the_slab_Å": {"Co1–Si(s)": [2.22, 2.26, 2.51, 2.53], "Co1–Co(s)": [2.52, 2.63, 2.76], "C6–Co(s)": [2.25], "C8–Co(s)": [2.34], "C9–Si(s)": [1.92], "C11–Si(s)": [1.94]}, "own_bonds_Å": {"C2–C6": 1.51, "C6–C8": 1.4, "C8–C9": 1.53, "C9–C11": 1.54, "Co1–C13": 2.11, "C11–C13": 1.51, "Co1–C15": 2.04, "C8–C15": 1.46, "C13–C15": 1.41}, "bader_charge_e": -1.42, "bader_charges_e": {"Co1": -0.07, "C2": 0.04, "C6": -0.09, "C8": -0.09, "C9": -0.58, "C11": -0.56, "C13": -0.14, "C15": -0.11}, "work_function_eV": {"clean": 5.09, "with_it": 4.27}, "d_band_centre_of_the_bonded_atoms_when_clean_eV": -1.27, "largest_move_of_a_slab_atom_Å": 0.47, "poses_and_their_eV_above_it_on_the_structures_mesh": [["Co to 3 Co and 4 Si; C to 1 Co (×2); C to 1 Si (×2)", 0.0], ["Co to 3 Co and 6 Si; C to 1 Si (×2); C to 1 Co (×2)", 0.03], ["Co to 4 Co and 6 Si; C to 1 Si (×2); C to 1 Co (×2)", 0.12], ["Co to 4 Co and 6 Si; C to 1 Co (×2); C to 1 Si", 0.44], ["Co to 4 Co and 6 Si; C to 1 Si; C to 1 Co (×2)", 0.54]], "structure_Å": "Co1 0.00 0.00 0.18; C2 -2.98 -1.55 3.12; H3 -2.15 -2.21 2.84; H4 -3.91 -2.11 2.95; H5 -2.91 -1.35 4.20; C6 -2.99 -0.25 2.36; H7 -3.89 0.35 2.50; C8 -1.82 0.48 2.09; C9 -1.74 1.98 1.80; H10 -2.37 2.58 2.46; C11 -0.25 2.36 1.83; H12 0.01 3.07 2.63; C13 0.46 1.03 1.97; H14 1.50 0.98 2.32; C15 -0.46 -0.03 2.17; H16 -0.21 -0.98 2.64; Co(s) 0.40 -1.38 -1.89; Si(s) 1.06 0.85 -1.93; Si(s) -1.52 -0.05 -1.84; Co(s) 2.29 1.26 -0.08; Co(s) -2.72 -0.44 0.14; Si(s) -0.91 -2.05 -0.07; Si(s) 1.93 -1.07 -0.07; Si(s) -2.39 1.91 -0.01; Si(s) 0.45 2.88 0.09"}, "doubts": ["Some of these results are doubtful; see the notes after them."], "notes_on_the_results": {"doubts": ["It moves distant atoms of the slab by up to 0.47 Å, so its energy may include a change of the face itself."]}, "run_times": ["a search for a fragment's poses with the learned potential PET-MAD (106 atoms): 1,212 s on 16 vCPUs (AMD EPYC).", "relaxations with a learned potential, and not DFT (106 atoms): 25 s on one shared H100.", "rev-vdW-DF2 relaxation of a slab, 6 runs (90 to 106 atoms): 25 to 472 s each on 16 vCPUs (AMD EPYC, Intel Xeon).", "rev-vdW-DF2 single point on a slab, with a search for lower electronic states, 4 runs (90 to 106 atoms): 59 to 1,222 s each on 16 vCPUs (AMD EPYC, Intel Xeon).", "r²SCAN+rVV10 single point on a slab, with a search for lower electronic states, 2 runs (90 to 106 atoms): 132 to 349 s each on 16 vCPUs (AMD EPYC, Intel Xeon).", "optB88-vdW single point on a slab, with a search for lower electronic states, 2 runs (90 to 106 atoms): 61 to 154 s each on 16 vCPUs (AMD EPYC, Intel Xeon).", "RPBE single point on a slab, with a search for lower electronic states, 2 runs (90 to 106 atoms): 38 to 51 s each on 16 vCPUs (AMD EPYC, Intel Xeon).", "rev-vdW-DF2 force constants of an adsorbate by finite differences in the DFT code, 3 runs (106 atoms): 561 to 1,446 s each on 16 vCPUs (AMD EPYC, Intel Xeon)."]}